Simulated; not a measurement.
{"formula": "Zr3Al2", "space_group": "P4_2/mnm", "property": "plasma frequency and Fermi velocity", "method": {"name": "r²SCAN", "program": "The DFT code and BoltzTraP2 26.3.1", "known_error": "In our tests on 28 metals, its plasma frequencies missed the measured ones by 13% in the median and were mostly too high, most of all in the magnets Fe and FeSn, at 1.7 and 2.6 times the measured."}, "notes": ["BoltzTraP2 interpolated the bands from 855 irreducible k-points. The sums over the Fermi surface are at 300 K, without spin–orbit coupling. The plasma frequency is Drude's, unscreened. All electrons are taken to have one mean free path λ, which isn't calculated. Correlations that make electrons heavier are left out."], "caution": "The crystal's structure or ground state is in some doubt; see the notes after the results.", "structure": {"cell": {"a": 7.66, "c": 6.977}, "sites": [["Zr", "4d", 0, 0.5, 0.25], ["Zr", "4f", 0.1582, 0.1582, 0], ["Zr", "4g", 0.3025, 0.6975, 0], ["Al", "8j", 0.3792, 0.3792, 0.2151]], "relaxed_in": "r²SCAN", "starting_structure": "a calculated one from the Materials Project"}, "values": {"plasma_frequency_eV": 2.67, "rms_fermi_velocity_1e5_m_per_s": 2.25, "resistivity_times_mean_free_path_1e-16_ohm_m2": 17.0, "lowest_plasma_frequency_eV": 2.12, "highest_plasma_frequency_eV": 3.52, "resistivity_times_mean_free_path_along_best_axis_1e-16_ohm_m2": 10.7, "resistivity_times_mean_free_path_along_worst_axis_1e-16_ohm_m2": 24.1}, "ground_state": {"method": "r²SCAN", "program": "dft", "energy_above_hull_meV_per_atom": 37, "magnetic_order": "none"}, "notes_on_the_results": {"notes": ["The plasma frequency is 2.12 eV in the ab plane and 3.52 along c, with a root mean square of 2.67.", "The resistivity times λ is 24.1 × 10⁻¹⁶ Ω m² in the ab plane and 10.7 along c, with a harmonic mean of 17.0.", "The remaining notes are on the crystal's structure and ground state.", "Learned potentials relaxed some other structures of this formula and put them higher, and DFT didn't calculate them, so one may still be lower."]}, "run_times": {"this_property": ["r²SCAN single point with band energies, 9 runs (20 atoms, 108 k-points): from 9 s (bands at 30 k-points) to 78 s (bands at 855 k-points) on 16 vCPUs (AMD EPYC), summing to 5.5 min.", "BoltzTraP2, band interpolation and Boltzmann transport, 5 runs (20 atoms, 16 bands): from 3 s (30 irreducible k-points) to 11 s (855 irreducible k-points) on 4 vCPUs (AMD EPYC), summing to 28 s.", "Together these used 89 vCPU-minutes."]}}